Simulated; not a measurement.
{"formula": "Cu3(TeO3)2Br2", "space_group": "C2/m", "property": "orbital make-up of the electronic states", "method": {"name": "r²SCAN+U+rVV10 (U = 3 eV on Cu), with Löwdin's projections of the states", "program": "our DFT code", "known_error": "In our tests on eleven compounds of Cr to Ni, VASP's U, which acts on other orbitals than our DFT code's, gave the d states 1 to 9 points more of the valence edge, in one made the lowest empty state another band's, and moved the d states' centre up by up to 0.4 eV and the anion's p down by up to 0.6 in the five where those were compared, while another choice of orbitals often changes a share by 10 to 60% of itself."}, "notes": ["Our DFT code projects the states on free atoms' orbitals, made orthogonal by Löwdin's method, and our own script averages over energy, so counts and shares are approximate.", "A shell's centre is the mean energy of the middle 80% of its filled states, over all its element's atoms, and its marks are the means around their 10% and 90% points. Its count includes its share of the bonds, so a formally empty shell has one too.", "What a shell has below the lowest energy that is counted, as in the 2s bands of N, O and F, is left out, so its count can be short.", "Energies are from the valence-band top, and states are counted down to −12 eV, or −17 for Te 5s. A shell may have gaps between its marks, so its centre is a mean and needn't be a level. Weight in a distant band can pull a mark far out, and the centre too.", "The U lowers the filled states of the shell that it acts on and raises the empty ones, so these figures depend on its size.", "The shares of the highest filled and the lowest empty state are means over any states that are degenerate with them. Those within 0.3 eV can differ, since a flatter band nearby can outweigh that state.", "The rest of the states lies in shells that aren't named, such as most elements' outer s, or in no orbital, as between the atoms. Most metals' empty p shells aren't projected on, so their neighbours' counts and shares take in part of that weight.", "These states are calculated without spin–orbit coupling, which would split Br 4p and Te 5p.", "The remaining notes are on the crystal's structure and ground state.", "In our tests on ten oxides and oxychlorides of divalent Cu, the gap in r²SCAN with a U missed measured ones by 0.4 eV on average, and was from 1.0 too narrow to 0.4 too wide.", "r²SCAN+U+rVV10 can choose the wrong magnetic order, or give one to a crystal that really has none."], "caution": "The crystal's structure or ground state is in some doubt; see the notes after the results.", "structure": {"cell": {"a": 9.301, "b": 6.258, "c": 8.145, "beta": 108.22}, "sites": [["Cu", "2a", 0, 0, 0], ["Cu", "4i", 0.4149, 0, 0.138], ["Te", "4i", 0.1603, 0, 0.7359], ["Br", "4i", 0.2883, 0, 0.3613], ["O", "4i", 0.3601, 0, 0.871], ["O", "8j", 0.0833, 0.1961, 0.8682]], "relaxed_in": "r²SCAN+U+rVV10 (U = 3 eV on Cu)", "starting_structure": "a measured one from the Crystallography Open Database"}, "values": {"filled_shells": {"Cu 3d": {"electrons_per_atom": 9.2, "centre_eV": -3.33, "lower_mark_eV": -5.4, "upper_mark_eV": -1.3}, "Te 5s": {"electrons_per_atom": 1.4, "centre_eV": -8.69, "lower_mark_eV": -10.3, "upper_mark_eV": -2.0}, "Te 5p": {"electrons_per_atom": 2.0, "centre_eV": -4.31, "lower_mark_eV": -6.4, "upper_mark_eV": -1.5}, "Br 4p": {"electrons_per_atom": 5.6, "centre_eV": -1.39, "lower_mark_eV": -3.5, "upper_mark_eV": -0.4}, "O 2p": {"electrons_per_atom": 5.1, "centre_eV": -3.15, "lower_mark_eV": -6.5, "upper_mark_eV": -0.7}}, "shares_within_0.3_eV_of_the_valence_band_top_percent": {"Br 4p": 42, "O 2p": 34, "Cu 3d": 17, "Te 5p": 2, "Te 5s": 2, "the rest": 3}, "shares_within_0.3_eV_of_the_conduction_band_bottom_percent": {"Cu 3d": 66, "O 2p": 13, "Br 4p": 8, "Te 5p": 5, "the rest": 7}, "shares_of_the_highest_filled_state_percent": {"O 2p": 46, "Br 4p": 28, "Cu 3d": 16, "Te 5p": 4, "Te 5s": 3, "the rest": 3}, "shares_of_the_lowest_empty_state_percent": {"Cu 3d": 68, "Br 4p": 9, "O 2p": 7, "Te 5p": 6, "the rest": 9}}, "ground_state": {"method": "r²SCAN+U+rVV10", "program": "our DFT code", "energy_above_hull_meV_per_atom": 12, "magnetic_order": "antiferromagnetic"}, "notes_on_the_results": {"notes": ["The remaining notes are on the crystal's structure and ground state.", "The electrons with a U may settle in several states, and this is the lowest that a search found in this cell."]}, "run_times": {"this_property": ["Our DFT code, r²SCAN+U+rVV10 single point with density of states (26 atoms, 48 k-points, 441-point k-mesh for the density of states, spin-polarised): 1.7 min on 16 vCPUs (AMD EPYC)."]}}